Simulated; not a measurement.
{"series": "A metal's adatom takes a ligand from the terrace and desorbs (the metal and its face: Mo on Mo(110); the element that it takes: O; its other ligands, which are O atoms: 0; the atoms of that element on the cell's terrace: 4)", "what_changes": "the atoms of that element that it already has", "about": "These values are gathered from the members' own records, and the series may have further members that aren't given here. A pair of members is compared in the methods that have both. The methods disagree on it if two put it in opposite orders, each by more than any stated margin, and it's otherwise too close to tell if one is within that margin. Signs are counted likewise. A percentage is null where the mean size is within the margin. Agreement between methods doesn't show that they're right.", "quantities": [{"quantity": "the barrier to the ligand's uptake, from the lowest earlier minimum, in eV", "methods_and_checks": ["Plane-wave PAW DFT on slabs in the DFT code, with no zero-point terms. A learned potential proposed the structures, r²SCAN+rVV10 converged them, and any other method is a single point on those. This sort of step hasn't been checked against measurements. In a related check of 14 measured bonds of H, O, Cl and I atoms to metals, r²SCAN+rVV10 overbound by a mean 12% (28% in the four with a halogen), where RPBE erred by 5%. RPBE has no dispersion term, so can put a state that dispersion binds, as it does a large adsorbed molecule, far too high. The methods' agreement is therefore also counted without it. Each member's path starts from just one arrangement. So a difference of several tenths of an eV, or as much as a barrier itself, may only reflect the side from which the ligand comes, or a missed path."], "members": [{"member": "1", "note": "Its own record lists a doubt. It counts from a form of the surface 0.23 eV below the prepared one. One of its adsorbed product's ligands still sits in a hollow of the terrace. The barrier's saddle is that of the approach across the terrace, with the new bond's atoms still 4.1 Å apart. The new bond forms over another saddle than the barrier's, which r²SCAN+rVV10 puts at +0.55 eV from the surface before the step.", "r²SCAN+rVV10": 0.89, "rev-vdW-DF2": 0.78, "RPBE": 0.73}, {"member": "2", "note": "Its own record lists a doubt. One of its adsorbed product's ligands still sits in a hollow of the terrace. Its path ends 0.32 eV above the lowest adsorbed product found.", "r²SCAN+rVV10": 1.4, "rev-vdW-DF2": 1.3, "RPBE": 1.34}], "agreement": {"margin": 0.03, "all methods but RPBE": {"on_each_member's_sign": {"agree": 2, "disagree": 0}, "on_each_pair's_order": {"agree": 1, "disagree": 0}}, "all methods": {"on_each_member's_sign": {"agree": 2, "disagree": 0}, "on_each_pair's_order": {"agree": 1, "disagree": 0}}, "rev-vdW-DF2 against r²SCAN+rVV10": {"on_each_member's_sign": {"agree": 2, "disagree": 0}, "on_each_pair's_order": {"agree": 1, "disagree": 0}, "mean_difference": -0.105, "mean_absolute_difference_as_percent_of_the_mean_size": 9.2, "mean_absolute_difference_in_changes_between_members_as_percent_of_their_mean_size": 2.0}, "RPBE against r²SCAN+rVV10": {"on_each_member's_sign": {"agree": 2, "disagree": 0}, "on_each_pair's_order": {"agree": 1, "disagree": 0}, "mean_difference": -0.11, "mean_absolute_difference_as_percent_of_the_mean_size": 9.6, "mean_absolute_difference_in_changes_between_members_as_percent_of_their_mean_size": 19.6}}}, {"quantity": "the reaction energy of the ligand's uptake, to the lowest adsorbed product found, in eV", "methods_and_checks": ["Plane-wave PAW DFT on slabs in the DFT code, with no zero-point terms. A learned potential proposed the structures, r²SCAN+rVV10 converged them, and any other method is a single point on those. This sort of step hasn't been checked against measurements. In a related check of 14 measured bonds of H, O, Cl and I atoms to metals, r²SCAN+rVV10 overbound by a mean 12% (28% in the four with a halogen), where RPBE erred by 5%. RPBE has no dispersion term, so can put a state that dispersion binds, as it does a large adsorbed molecule, far too high. The methods' agreement is therefore also counted without it."], "members": [{"member": "1", "note": "Its own record lists a doubt. It counts from a form of the surface 0.23 eV below the prepared one. One of its adsorbed product's ligands still sits in a hollow of the terrace.", "r²SCAN+rVV10": 0.08, "rev-vdW-DF2": 0.0, "RPBE": 0.07}, {"member": "2", "note": "Its own record lists a doubt. One of its adsorbed product's ligands still sits in a hollow of the terrace.", "r²SCAN+rVV10": 0.71, "rev-vdW-DF2": 0.65, "RPBE": 0.5}], "agreement": {"margin": 0.03, "all methods but RPBE": {"on_each_member's_sign": {"agree": 1, "disagree": 0, "too_close_to_tell": 1}, "on_each_pair's_order": {"agree": 1, "disagree": 0}}, "all methods": {"on_each_member's_sign": {"agree": 1, "disagree": 0, "too_close_to_tell": 1}, "on_each_pair's_order": {"agree": 1, "disagree": 0}}, "rev-vdW-DF2 against r²SCAN+rVV10": {"on_each_member's_sign": {"agree": 1, "disagree": 0, "too_close_to_tell": 1}, "on_each_pair's_order": {"agree": 1, "disagree": 0}, "mean_difference": -0.07, "mean_absolute_difference_as_percent_of_the_mean_size": 17.7, "mean_absolute_difference_in_changes_between_members_as_percent_of_their_mean_size": 3.2}, "RPBE against r²SCAN+rVV10": {"on_each_member's_sign": {"agree": 2, "disagree": 0}, "on_each_pair's_order": {"agree": 1, "disagree": 0}, "mean_difference": -0.11, "mean_absolute_difference_as_percent_of_the_mean_size": 27.8, "mean_absolute_difference_in_changes_between_members_as_percent_of_their_mean_size": 31.7}}}, {"quantity": "the desorption energy of the lowest adsorbed product found, in eV", "methods_and_checks": ["Plane-wave PAW DFT on slabs in the DFT code, with no zero-point terms. A learned potential proposed the structures, r²SCAN+rVV10 converged them, and any other method is a single point on those. This sort of step hasn't been checked against measurements. In a related check of 14 measured bonds of H, O, Cl and I atoms to metals, r²SCAN+rVV10 overbound by a mean 12% (28% in the four with a halogen), where RPBE erred by 5%. RPBE has no dispersion term, so can put a state that dispersion binds, as it does a large adsorbed molecule, far too high. The methods' agreement is therefore also counted without it."], "members": [{"member": "1", "note": "Its own record lists a doubt. One of its adsorbed product's ligands still sits in a hollow of the terrace.", "r²SCAN+rVV10": 6.6, "rev-vdW-DF2": 6.29, "RPBE": 4.7}, {"member": "2", "note": "Its own record lists a doubt. One of its adsorbed product's ligands still sits in a hollow of the terrace.", "r²SCAN+rVV10": 6.83, "rev-vdW-DF2": 6.21, "RPBE": 4.48}], "agreement": {"margin": 0.03, "all methods but RPBE": {"on_each_member's_sign": {"agree": 2, "disagree": 0}, "on_each_pair's_order": {"agree": 0, "disagree": 1}}, "all methods": {"on_each_member's_sign": {"agree": 2, "disagree": 0}, "on_each_pair's_order": {"agree": 0, "disagree": 1}}, "rev-vdW-DF2 against r²SCAN+rVV10": {"on_each_member's_sign": {"agree": 2, "disagree": 0}, "on_each_pair's_order": {"agree": 0, "disagree": 1}, "mean_difference": -0.465, "mean_absolute_difference_as_percent_of_the_mean_size": 6.9, "mean_absolute_difference_in_changes_between_members_as_percent_of_their_mean_size": 134.8}, "RPBE against r²SCAN+rVV10": {"on_each_member's_sign": {"agree": 2, "disagree": 0}, "on_each_pair's_order": {"agree": 0, "disagree": 1}, "mean_difference": -2.12, "mean_absolute_difference_as_percent_of_the_mean_size": 31.6, "mean_absolute_difference_in_changes_between_members_as_percent_of_their_mean_size": 195.7}}}, {"quantity": "the reaction energy, to the product in the gas, in eV", "methods_and_checks": ["Plane-wave PAW DFT on slabs in the DFT code, with no zero-point terms. A learned potential proposed the structures, r²SCAN+rVV10 converged them, and any other method is a single point on those. This sort of step hasn't been checked against measurements. In a related check of 14 measured bonds of H, O, Cl and I atoms to metals, r²SCAN+rVV10 overbound by a mean 12% (28% in the four with a halogen), where RPBE erred by 5%. RPBE has no dispersion term, so can put a state that dispersion binds, as it does a large adsorbed molecule, far too high. The methods' agreement is therefore also counted without it."], "members": [{"member": "1", "note": "Its own record lists a doubt. It counts from a form of the surface 0.23 eV below the prepared one. One of its adsorbed product's ligands still sits in a hollow of the terrace.", "r²SCAN+rVV10": 6.68, "rev-vdW-DF2": 6.29, "RPBE": 4.77}, {"member": "2", "note": "Its own record lists a doubt. One of its adsorbed product's ligands still sits in a hollow of the terrace.", "r²SCAN+rVV10": 7.55, "rev-vdW-DF2": 6.86, "RPBE": 4.99}], "agreement": {"margin": 0.03, "all methods but RPBE": {"on_each_member's_sign": {"agree": 2, "disagree": 0}, "on_each_pair's_order": {"agree": 1, "disagree": 0}}, "all methods": {"on_each_member's_sign": {"agree": 2, "disagree": 0}, "on_each_pair's_order": {"agree": 1, "disagree": 0}}, "rev-vdW-DF2 against r²SCAN+rVV10": {"on_each_member's_sign": {"agree": 2, "disagree": 0}, "on_each_pair's_order": {"agree": 1, "disagree": 0}, "mean_difference": -0.54, "mean_absolute_difference_as_percent_of_the_mean_size": 7.6, "mean_absolute_difference_in_changes_between_members_as_percent_of_their_mean_size": 34.5}, "RPBE against r²SCAN+rVV10": {"on_each_member's_sign": {"agree": 2, "disagree": 0}, "on_each_pair's_order": {"agree": 1, "disagree": 0}, "mean_difference": -2.23, "mean_absolute_difference_as_percent_of_the_mean_size": 31.4, "mean_absolute_difference_in_changes_between_members_as_percent_of_their_mean_size": 74.7}}}]}